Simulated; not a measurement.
{"formula": "BaTeCl6", "space_group": "C2/m", "property": "refractive index and optical absorption", "method": {"name": "r²SCAN+rVV10 by independent particles, moved to HSE06's gap, without excitons, local fields, phonons or spin–orbit coupling", "program": "dft", "known_error": "In our tests on 54 crystals with direct gaps over 1.2 eV, it missed the refractive index measured below the gap by 3% on average, while Abbe numbers were about a quarter too high, and absorption near the edge was often only half the measured."}, "notes": ["If p, d or f levels of Te form a band edge, spin–orbit coupling mixes them, which can shrink the spread between polarisations.", "The onsets share the error of HSE06's gap. In our tests on 150 semiconductors to which it gave 1 to 4 eV, HSE06 missed the measured gap by 0.3 eV on average, and was up to about 1 eV too narrow in ionic ones.", "Coordinates of k are in the reciprocal axes of the conventional cell.", "The remaining notes are on the crystal's structure and ground state.", "The gap of a halide in r²SCAN+rVV10 is typically 25 to 35% too narrow, by our tests.", "With spin–orbit coupling a gap in r²SCAN+rVV10 is usually too narrow, so it needn't be nearer the real one than the gap without."], "caution": "Some of these results are doubtful; see the notes after them.", "structure": {"cell": {"a": 7.923, "b": 9.616, "c": 6.127, "beta": 104.57}, "sites": [["Ba", "2a", 0, 0, 0], ["Te", "2d", 0, 0.5, 0.5], ["Cl", "4i", 0.1995, 0, 0.5756], ["Cl", "8j", 0.1245, 0.3203, 0.8007]], "relaxed_in": "r²SCAN+rVV10", "starting_structure": "a calculated one from the Alexandria database"}, "values": {"refractive_index_at_long_wavelengths": 2.22, "electronic_permittivity": 4.94, "refractive_index_at_589_nm": 2.43, "refractive_index_at_589_nm_by_polarisation": {"at 34° from c": 2.36, "along b": 2.39, "at 48° from a": 2.55}, "birefringence_at_long_wavelengths": 0.167, "birefringence_at_589_nm": 0.197, "abbe_number": 5.8, "onset_of_direct_absorption_at_1_per_μm_eV": 2.81, "onset_above_band_gap_eV": 0.13, "onset_of_direct_absorption_at_10_per_μm_eV": 2.97, "direct_absorption_at_589_nm_per_μm": 0, "efficiency_of_an_ideal_solar_cell_0.5_μm_thick_by_direct_absorption_percent": 6.6}, "ground_state": {"method": "r²SCAN+rVV10", "program": "dft", "energy_above_hull_meV_per_atom": 66, "magnetic_order": "none"}, "notes_on_the_results": {"notes": ["Every transition is moved up by 0.46 eV, which makes the least direct gap 2.80 eV, as in HSE06. The band gap in HSE06 is 2.68 eV, and without phonons nothing is absorbed between the two.", "The transition across r²SCAN+rVV10's least direct gap, at a point near k = (0.51, 0, 0.26), is allowed: its Kane energy 2|p|²/m is 3.49 eV, as a mean over polarisations. That is summed over the 2 transitions within about 0.03 eV of the lowest.", "Some polarisation reaches 1 per μm at 2.80 eV, and at 3.00 eV all of them do, a spread of 0.20 eV. The first polarisation lies along b and the last at 36° from a, 90° apart.", "Up to 10 eV, the mean ε₂, smoothed by 0.1 eV, has peaks of 8.6 at 3.5 eV, 4.8 at 5.2 eV and 3.0 at 7.8 eV.", "Sunlight (AM1.5G) offers 4.2 mA/cm² above the band gap of 2.68 eV, of which a film 500 nm thick on a mirror, with no reflection at its front, absorbs 3.0 by direct transitions. With only the radiative loss of a perfect absorber with that gap, a film's efficiency would be 6.6%.", "Spin–orbit coupling, which is left out, narrows the least direct gap by 0.39 eV, and may move the onsets by as much. The Abbe number would be lower, with the edge so near to blue light. A solar cell's efficiency could be far from this one.", "The remaining notes are on the crystal's structure and ground state.", "The crystal's strongest bonds, judged by their lengths, formed layers before its relaxation, and now form a three-dimensional network."]}, "run_times": {"this_property": ["HSE06 single point with band energies (8 atoms, 48 k-points, bands at 4 k-points): 24 s on 16 vCPUs (Intel Xeon).", "r²SCAN+rVV10 single point with independent-particle optics (8 atoms, 80 k-points, 80 bands, k·p interpolation between the k-points): 72 s on 4 vCPUs (Intel Xeon).", "r²SCAN+rVV10 single point with independent-particle optics (8 atoms, 80 k-points, 1 k-point for the optics, 21 empty bands): 36 s on 4 vCPUs (Intel Xeon).", "Together these used 14 vCPU-minutes."]}}